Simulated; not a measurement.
{"formula": "Hf2ZrNi4P4", "space_group": "Pm", "property": "Bader charges", "method": {"name": "r²SCAN, with Bader's analysis of the density", "program": "our DFT code", "known_error": "In our tests on over 100 crystals, our DFT code's and VASP's mean charges of an element differed by 0.01 e in the median, and by about 0.3 e at most, in perchlorates, where our DFT code's match a calculation with all the electrons."}, "notes": ["Sites are numbered by element in the order of the structure's list, and are given only where an element's atoms differ by 0.05 e or more.", "A Bader charge is not an oxidation state: in a salt it's usually smaller, and in an alloy it also counts how the atoms share the space.", "Our own script averages the atoms' charges, and gives any maximum of the density on a bond between two like atoms of a non-metal or metalloid to those atoms.", "Electrons between the atoms, as in an electride, count as an atom's unless the density has a maximum there.", "The values leave out spin–orbit coupling."], "structure": {"cell": {"a": 6.226, "b": 3.678, "c": 6.974, "beta": 91.1}, "sites": [["Hf", "1a", 0, 0, 0], ["Hf", "1a", 0.4933, 0, 0.8474], ["Zr", "1b", 0.537, 0.5, 0.4762], ["Ni", "1a", 0.3847, 0, 0.2236], ["Ni", "1a", 0.8796, 0, 0.6065], ["Ni", "1b", 0.1599, 0.5, 0.7194], ["Ni", "1b", 0.6641, 0.5, 0.1042], ["P", "1a", 0.2393, 0, 0.5355], ["P", "1a", 0.7675, 0, 0.2903], ["P", "1b", 0.2881, 0.5, 0.053], ["P", "1b", 0.7927, 0.5, 0.7884]], "relaxed_in": "r²SCAN", "starting_structure": "a calculated one from the Open Quantum Materials Database"}, "values": {"mean_charges_e": {"Hf": 1.7, "Zr": 1.68, "Ni": -0.13, "P": -1.14}, "charges_of_unlike_sites_e": {"Hf1": 1.75, "Hf2": 1.65, "Ni1": -0.15, "Ni2": -0.04, "Ni3": -0.14, "Ni4": -0.19, "P1": -1.01, "P2": -0.97, "P3": -1.21, "P4": -1.37}, "mean_basin_volumes_Å3": {"Hf": 12.7, "Zr": 12.7, "Ni": 12.1, "P": 18.3}}, "ground_state": {"method": "r²SCAN", "program": "our DFT code", "energy_above_hull_meV_per_atom": 82, "magnetic_order": "none"}, "run_times": {"this_property": ["Our DFT code, r²SCAN single point with Bader charges (11 atoms, 540 k-points): 31 s on 16 vCPUs (AMD EPYC)."]}}